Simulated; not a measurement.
{"formula": "RhPd3Pt4", "space_group": "Immm", "property": "electric field gradients and quadrupole couplings", "method": {"name": "r²SCAN", "program": "our DFT code", "known_error": "These runs use's own PAW data, which differ from the ground state's."}, "notes": ["The gradients are for atoms at rest. Vzz is the tensor's principal value of largest size. A coupling is the size of eQVzz/h, for the isotope's tabulated quadrupole moment Q (Stone, IAEA, INDC(NDS)-0833, 2021). A site's number counts its element's sites in the structure's order.", "Spin–orbit coupling is left out, which can move the gradients at and beside Pt. In our tests it moved some heavy elements' by next to nothing, and Bi's in Bi₂Se₃ by over half."], "caution": "Some of these results are doubtful; see the notes after them.", "structure": {"cell": {"a": 2.727, "b": 4.7, "c": 18.889}, "sites": [["Rh", "2a", 0, 0, 0], ["Pd", "2c", 0.5, 0.5, 0], ["Pd", "4i", 0, 0, 0.2481], ["Pt", "4j", 0.5, 0, 0.1222], ["Pt", "4j", 0.5, 0, 0.374]], "relaxed_in": "r²SCAN", "starting_structure": "a calculated one from the Alexandria database"}, "values": {"sites": {"Rh": {"Vzz_1e21_V_per_m2": 6.71, "asymmetry": 0.42}, "Pd1": {"Vzz_1e21_V_per_m2": 4.06, "asymmetry": 0.34, "isotope": "105Pd", "quadrupole_coupling_size_MHz": 64.7, "highest_NQR_line_MHz": 19.0}, "Pd2": {"Vzz_1e21_V_per_m2": -0.91, "asymmetry": 0.54, "isotope": "105Pd", "quadrupole_coupling_size_MHz": 14.5, "highest_NQR_line_MHz": 4.14}, "Pt1": {"Vzz_1e21_V_per_m2": -4.02, "asymmetry": 0.69, "Vzz_axis": "along b"}, "Pt2": {"Vzz_1e21_V_per_m2": 0.55, "asymmetry": 0.18, "Vzz_axis": "along b"}}}, "ground_state": {"method": "r²SCAN", "program": "our DFT code", "energy_above_hull_meV_per_atom": 64, "magnetic_order": "none"}, "notes_on_the_results": {"notes": ["At Pt2, a coarser mesh of k-points changes the gradient by 19%.", "By Löwdin's projections in our DFT code, Pt1's d orbitals hold 8.89 electrons, and dxy + dx²−y² − (dxz + dyz)/2 − dz² is −0.04, with z along the axis of Vzz; Pt2's d orbitals hold 8.94 electrons, and dxy + dx²−y² − (dxz + dyz)/2 − dz² is +0.04, with z along the axis of Vzz. These counts move charge from anions to cations, so they compare only between sites with like neighbours, and to about 0.03 electron. A positive imbalance makes Vzz more positive, but uneven p orbitals, which aren't counted, often outweigh it.", "The gradient at Pd1, Pd2, Pt1 and Pt2 is what is left of large parts that cancel. In our repeats of gradients over 0.3 × 10²¹ V/m² that passed our other checks, our DFT code's and VASP's sizes differed by over a quarter at 3 of 36 sites of Pd.", "At Rh, Pd1 and Pd2, a coarser mesh of k-points may change the gradient by up to a quarter, or by 0.04 × 10²¹ V/m² where it is small.", "We haven't compared a gradient at Pt1 and Pt2 with measurement, so the known error doesn't cover it."]}, "run_times": {"this_property": ["Our DFT code, r²SCAN single point with electric field gradients (8 atoms, 3,240 k-points): 1.7 min on 4 vCPUs (Intel Xeon).", "Our DFT code, r²SCAN single point with electric field gradients on a coarser k-mesh as a check (8 atoms, 1,728 k-points): 59 s on 4 vCPUs (Intel Xeon).", "Our DFT code, r²SCAN single point (8 atoms, 784 k-points): 80 s on 4 vCPUs (Intel Xeon).", "Together these used 16 vCPU-minutes."]}}